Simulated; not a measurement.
{"material": "amorphous Sr₀.₆Si₀.₄O₁.₄ on 4H-SiC", "family": "amorphous insulators on GaN and silicon carbide", "design": {"channel": "4H-SiC", "host": "Sr", "guest": "Si", "share": 0.4, "nitrogen": 0}, "what": "one cell of amorphous Sr₀.₆Si₀.₄O₁.₄", "formula": "Sr27O63Si18", "method": "Quenched from the melt with the learned potential PET-MAD, which also gave the vibrations, and relaxed with its cell in r²SCAN (our DFT code). The gap with vibrations is from one snapshot, so its difference from the gap at rest is noisy. A gap is at Γ. It passes over one filled level for every 20 anions, and up to as many empty ones that are spread over fewer than ten atoms. The optical permittivity is from r²SCAN in VASP.", "check_against_measurements": {"summary": "Barriers for holes were compared with 18 photoemission values from three groups, mostly of simple oxides on GaN. A change of insulator within one group's values was 0.63 eV off, against 1.03 eV for predicting no change, but among the metal oxides alone it was hardly better than predicting no change. Barriers for electrons failed the same check (1.6 eV off, no better than no change), and oxynitrides, the interface's own dipole and the other properties are unchecked.", "properties": {"barrier for holes": {"bar": "missed, with an error in a change of 0.63 eV, where 0.5 was allowed and predicting no change gives 1.03", "least_change_taken_as_resolved": "0.65 eV"}}, "failed": {"barrier for electrons": "an error in a change of 1.63 eV, against a bar of 0.50 and 1.60 for predicting no change"}}, "known_limit": "Against 12 measured cases on GaN and SiC, ten of this method's conduction edges were within about 0.8 eV, as often high as low. MgO's was about 3 eV too low, and that of an oxide of Al and Ti 1.5 eV too high. So a change in the barrier for electrons between insulators was no better than predicting none.", "caveats": ["By our own rule, a cell is partly crystallised if its cations' strongest Bragg peak is over half a perfect crystal's. Glassy ones have 0.15 to 0.4 of it, and some lie between.", "The hybrid's gaps of these glasses can miss those of real films by about 2 eV either way. Silica's is 9.9 eV against a measured 8.9 (Afanas'ev and Stesmans, 2000), and MgO's barriers on GaN are 2.3 eV for holes and 0.1 for electrons, against a measured 1.2 and 2.8 (Supardan and colleagues, 2019)."], "quench_ps": 13.8, "partly_crystallised": false, "density_g_cm3": 3.551, "optical_permittivity_zz": 2.631, "gap_ev": {"r2scan": 3.542, "hse06": 4.496, "dielectric_dependent_pbe0": 6.368, "dielectric_dependent_pbe0_with_vibrations": 5.989}, "cations": {"Si": {"anions_around": 4.0, "median_bond_angstrom": 1.631}, "Sr": {"anions_around": 6.074, "median_bond_angstrom": 2.565}}, "largest_force_left_ev_angstrom": 0.018, "structure_from_learned_potential": {"lattice_angstrom": [[12.221, 0.0, 0.0], [0.0, 12.221, 0.0], [0.0, 0.0, 12.221]], "sites_fractional": [["O", 0.0871, 0.2749, 0.9462], ["O", 0.6956, 0.4233, 0.4444], ["O", 0.7469, 0.4609, 0.2339], ["Sr", 0.0359, 0.1673, 0.7109], ["O", 0.3407, 0.2585, 0.6068], ["O", 0.2586, 0.1815, 0.1922], ["Sr", 0.5116, 0.6626, 0.555], ["Sr", 0.1412, 0.7378, 0.8678], ["Sr", 0.3524, 0.8143, 0.3188], ["O", 0.3975, 0.0422, 0.2694], ["Sr", 0.2734, 0.8678, 0.6472], ["O", 0.4212, 0.9162, 0.7811], ["O", 0.7296, 0.6056, 0.8876], ["Sr", 0.1024, 0.08, 0.0152], ["Sr", 0.3601, 0.2031, 0.3873], ["O", 0.5681, 0.5934, 0.7376], ["Si", 0.321, 0.0701, 0.1544], ["Sr", 0.3798, 0.503, 0.3591], ["O", 0.757, 0.7253, 0.0567], ["O", 0.1733, 0.8044, 0.4503], ["Si", 0.2409, 0.3516, 0.5804], ["Si", 0.3422, 0.1302, 0.6459], ["Si", 0.4849, 0.9679, 0.5158], ["Sr", 0.7535, 0.8814, 0.8996], ["O", 0.6226, 0.2806, 0.5846], ["O", 0.4254, 0.853, 0.5127], ["Si", 0.1773, 0.6766, 0.4189], ["O", 0.9443, 0.1226, 0.1264], ["O", 0.2299, 0.6586, 0.3004], ["O", 0.2461, 0.3597, 0.4489], ["Si", 0.8269, 0.733, 0.3697], ["O", 0.1347, 0.3196, 0.645], ["O", 0.7814, 0.563, 0.6801], ["O", 0.5526, 0.9933, 0.4034], ["Sr", 0.7541, 0.0726, 0.5798], ["O", 0.5135, 0.8781, 0.2078], ["Si", 0.9883, 0.9101, 0.7591], ["O", 0.0541, 0.9753, 0.8544], ["O", 0.5829, 0.587, 0.0462], ["Si", 0.9838, 0.5635, 0.3307], ["O", 0.9164, 0.9926, 0.6797], ["O", 0.3012, 0.4345, 0.1917], ["O", 0.9495, 0.3423, 0.7934], ["Sr", 0.4289, 0.6172, 0.883], ["Sr", 0.1552, 0.3373, 0.2734], ["Si", 0.2491, 0.591, 0.6415], ["Si", 0.5257, 0.9942, 0.2672], ["O", 0.402, 0.0898, 0.0511], ["O", 0.7657, 0.8285, 0.3073], ["O", 0.5046, 0.4634, 0.5397], ["Sr", 0.2194, 0.5929, 0.1102], ["O", 0.3487, 0.4347, 0.882], ["Si", 0.9584, 0.3058, 0.92], ["Sr", 0.012, 0.9113, 0.4986], ["O", 0.5132, 0.3149, 0.3891], ["O", 0.7989, 0.2118, 0.344], ["O", 0.8969, 0.0458, 0.4233], ["Sr", 0.1523, 0.4362, 0.8304], ["O", 0.5841, 0.7721, 0.9334], ["O", 0.2589, 0.6164, 0.5087], ["O", 0.6721, 0.4165, 0.8004], ["O", 0.8963, 0.182, 0.9226], ["Sr", 0.6876, 0.4113, 0.0028], ["Si", 0.6868, 0.5471, 0.7711], ["O", 0.2909, 0.4618, 0.6436], ["O", 0.6109, 0.0765, 0.2151], ["O", 0.8931, 0.4852, 0.3932], ["O", 0.2278, 0.0764, 0.6717], ["O", 0.8914, 0.2134, 0.5511], ["Sr", 0.9161, 0.5869, 0.0548], ["O", 0.9035, 0.3894, 0.008], ["Si", 0.7627, 0.4982, 0.3593], ["Sr", 0.8074, 0.3672, 0.6473], ["O", 0.8838, 0.763, 0.4837], ["O", 0.4771, 0.6683, 0.3552], ["Sr", 0.4137, 0.881, 0.9915], ["O", 0.547, 0.302, 0.066], ["O", 0.0639, 0.6048, 0.4291], ["O", 0.566, 0.9829, 0.6225], ["Sr", 0.6364, 0.2771, 0.2425], ["Sr", 0.8034, 0.0118, 0.2455], ["O", 0.614, 0.0218, 0.8302], ["O", 0.0825, 0.5894, 0.9657], ["Si", 0.659, 0.6747, 0.9835], ["O", 0.2448, 0.9674, 0.1257], ["Sr", 0.4802, 0.381, 0.7287], ["O", 0.919, 0.6727, 0.2856], ["O", 0.1301, 0.5995, 0.697], ["O", 0.9155, 0.8088, 0.8076], ["O", 0.0768, 0.8467, 0.6782], ["O", 0.2999, 0.7281, 0.9816], ["Sr", 0.9422, 0.6695, 0.652], ["Si", 0.5115, 0.0057, 0.7516], ["Sr", 0.6161, 0.704, 0.2251], ["Si", 0.8451, 0.1369, 0.0387], ["O", 0.0327, 0.4983, 0.2281], ["Si", 0.9062, 0.1818, 0.4203], ["O", 0.3331, 0.6736, 0.7], ["Sr", 0.3613, 0.3213, 0.045], ["O", 0.7799, 0.0231, 0.0269], ["O", 0.7356, 0.6291, 0.3824], ["O", 0.7604, 0.2272, 0.0866], ["Sr", 0.5928, 0.1242, 0.0112], ["Si", 0.5805, 0.366, 0.493], ["O", 0.3911, 0.0651, 0.5329], ["Sr", 0.9039, 0.3176, 0.2061], ["O", 0.4433, 0.1243, 0.7338], ["O", 0.0123, 0.2324, 0.3611]]}, "structure_after_r2scan": {"lattice_angstrom": [[12.43, 0.231, -0.096], [0.231, 12.299, -0.059], [-0.096, -0.059, 11.871]], "sites_fractional": [["O", 0.0833, 0.2751, 0.9517], ["O", 0.6967, 0.4265, 0.4499], ["O", 0.7464, 0.4587, 0.236], ["Sr", 0.0402, 0.1669, 0.7057], ["O", 0.3438, 0.2599, 0.6103], ["O", 0.2565, 0.1785, 0.1876], ["Sr", 0.5073, 0.6665, 0.5552], ["Sr", 0.1433, 0.7395, 0.8692], ["Sr", 0.3435, 0.8161, 0.3057], ["O", 0.4061, 0.0495, 0.271], ["Sr", 0.2704, 0.8702, 0.6426], ["O", 0.4195, 0.9139, 0.777], ["O", 0.7322, 0.605, 0.8887], ["Sr", 0.1077, 0.0826, 0.0227], ["Sr", 0.3681, 0.2134, 0.3837], ["O", 0.5671, 0.5962, 0.7402], ["Si", 0.3271, 0.0696, 0.1541], ["Sr", 0.3792, 0.5026, 0.3586], ["O", 0.7548, 0.7261, 0.061], ["O", 0.1704, 0.8043, 0.4456], ["Si", 0.2427, 0.3527, 0.5829], ["Si", 0.3457, 0.1311, 0.6456], ["Si", 0.4856, 0.967, 0.5137], ["Sr", 0.753, 0.8755, 0.8994], ["O", 0.6271, 0.2797, 0.5838], ["O", 0.4215, 0.858, 0.506], ["Si", 0.1754, 0.6766, 0.4144], ["O", 0.9452, 0.1209, 0.1231], ["O", 0.2269, 0.6565, 0.2933], ["O", 0.2459, 0.3616, 0.4479], ["Si", 0.8181, 0.7324, 0.375], ["O", 0.1397, 0.3205, 0.648], ["O", 0.7779, 0.5639, 0.6769], ["O", 0.5595, 0.9876, 0.4045], ["Sr", 0.7532, 0.0775, 0.5777], ["O", 0.5113, 0.8789, 0.203], ["Si", 0.9898, 0.9126, 0.7632], ["O", 0.0571, 0.9791, 0.858], ["O", 0.5863, 0.5895, 0.0472], ["Si", 0.9781, 0.5645, 0.3338], ["O", 0.9146, 0.992, 0.6807], ["O", 0.2984, 0.4237, 0.1949], ["O", 0.953, 0.3472, 0.7889], ["Sr", 0.4294, 0.6179, 0.8878], ["Sr", 0.1513, 0.3355, 0.2711], ["Si", 0.2475, 0.5914, 0.6432], ["Si", 0.5298, 0.9924, 0.2662], ["O", 0.4041, 0.0888, 0.0479], ["O", 0.7572, 0.8308, 0.3134], ["O", 0.5061, 0.4656, 0.5438], ["Sr", 0.2233, 0.5841, 0.1034], ["O", 0.3455, 0.441, 0.8883], ["Si", 0.9574, 0.3081, 0.9182], ["Sr", 0.0034, 0.8994, 0.4978], ["O", 0.5174, 0.3224, 0.3853], ["O", 0.8007, 0.2104, 0.3436], ["O", 0.9044, 0.044, 0.4177], ["Sr", 0.1493, 0.436, 0.8311], ["O", 0.5832, 0.772, 0.9322], ["O", 0.2571, 0.6158, 0.5071], ["O", 0.6742, 0.4184, 0.7976], ["O", 0.8955, 0.1877, 0.9147], ["Sr", 0.6871, 0.4114, 0.0053], ["Si", 0.6861, 0.5478, 0.7694], ["O", 0.2914, 0.4623, 0.6461], ["O", 0.6149, 0.0706, 0.2141], ["O", 0.8912, 0.4904, 0.4018], ["O", 0.2338, 0.0793, 0.6681], ["O", 0.8938, 0.209, 0.5537], ["Sr", 0.9158, 0.588, 0.0509], ["O", 0.8998, 0.392, 0.0072], ["Si", 0.7618, 0.4999, 0.3639], ["Sr", 0.8092, 0.3689, 0.6427], ["O", 0.8749, 0.758, 0.4935], ["O", 0.4693, 0.668, 0.351], ["Sr", 0.4142, 0.8806, 0.9902], ["O", 0.5472, 0.3027, 0.062], ["O", 0.0636, 0.6092, 0.4271], ["O", 0.566, 0.9765, 0.6244], ["Sr", 0.6399, 0.274, 0.242], ["Sr", 0.8058, 0.008, 0.2402], ["O", 0.6089, 0.0106, 0.838], ["O", 0.0812, 0.5901, 0.9621], ["Si", 0.6595, 0.6756, 0.9845], ["O", 0.2584, 0.9634, 0.1314], ["Sr", 0.4813, 0.3836, 0.732], ["O", 0.909, 0.6723, 0.2877], ["O", 0.1298, 0.5994, 0.6973], ["O", 0.9232, 0.8123, 0.8155], ["O", 0.0783, 0.847, 0.6813], ["O", 0.301, 0.7283, 0.9884], ["Sr", 0.9391, 0.665, 0.663], ["Si", 0.5098, 0.9993, 0.7535], ["Sr", 0.6102, 0.7052, 0.2277], ["Si", 0.8476, 0.1375, 0.0313], ["O", 0.024, 0.4956, 0.229], ["Si", 0.9095, 0.1784, 0.419], ["O", 0.327, 0.6744, 0.7043], ["Sr", 0.362, 0.314, 0.0426], ["O", 0.7858, 0.0253, 0.0176], ["O", 0.7303, 0.6305, 0.3853], ["O", 0.7616, 0.2268, 0.0827], ["Sr", 0.5951, 0.1224, 0.0101], ["Si", 0.5836, 0.3694, 0.494], ["O", 0.3973, 0.0706, 0.5289], ["Sr", 0.9013, 0.3173, 0.2057], ["O", 0.4442, 0.1209, 0.7388], ["O", 0.0109, 0.2321, 0.3612]]}, "run_times": ["r²SCAN and HSE06 on the channel's crystal in our DFT code (8 atoms): 8 s on 16 vCPUs (Intel Xeon).", "melt, quench and vibrations of the glass with PET-MAD, 6 runs (108 atoms): 1,565 to 3,192 s each on 4 vCPUs (AMD EPYC).", "r²SCAN relaxation of the glass in our DFT code, 6 runs (108 atoms): 127 to 496 s each on 16 vCPUs (AMD EPYC, Intel Xeon).", "levels of the glass in our DFT code, once with HSE06 and twice with dielectric-dependent PBE0, 6 runs (108 atoms): 203 to 370 s each on 16 vCPUs (AMD EPYC, Intel Xeon).", "melt and quench of the insulator on the channel with PET-MAD, 10 runs (281 atoms): 1,185 to 1,636 s each on 16 vCPUs (AMD EPYC).", "r²SCAN relaxation of the stack in our DFT code, 10 runs (377 atoms): 220 to 976 s each on 16 vCPUs (Intel Xeon)."]}